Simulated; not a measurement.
{"formula": "Tl2Y2TiS6", "space_group": "C2/m", "property": "refractive index and optical absorption", "method": {"name": "r²SCAN+rVV10 by independent particles, moved to HSE06's gap, without excitons, local fields, phonons or spin–orbit coupling", "program": "dft", "known_error": "In our tests on 54 crystals with direct gaps over 1.2 eV, it missed the refractive index measured below the gap by 3% on average, while Abbe numbers were about a quarter too high, and absorption near the edge was often only half the measured."}, "notes": ["If p, d or f levels of Tl form a band edge, spin–orbit coupling mixes them, which can brighten a weak or forbidden transition, though not one that parity forbids, and can shrink the spread between polarisations.", "The onsets share the error of HSE06's gap. In our tests on 150 semiconductors to which it gave 1 to 4 eV, HSE06 missed the measured gap by 0.3 eV on average, and was up to about 1 eV too narrow in ionic ones.", "Coordinates of k are in the reciprocal axes of the conventional cell.", "The remaining notes are on the crystal's structure and ground state.", "Without spin–orbit coupling, a narrow gap in r²SCAN+rVV10 of a compound of Sb, Te, Hg or Tl can be too wide as well as too narrow."], "caution": "Some of these results are doubtful; see the notes after them.", "values": {"refractive_index_at_long_wavelengths": 2.73, "electronic_permittivity": 7.43, "refractive_index_at_589_nm": 3.24, "refractive_index_at_589_nm_by_polarisation": {"perpendicular to the bc plane": 3.0, "along b": 3.25, "along c": 3.46}, "birefringence_at_long_wavelengths": 0.178, "birefringence_at_589_nm": 0.467, "abbe_number": null, "onset_of_direct_absorption_at_1_per_μm_eV": 1.71, "onset_above_band_gap_eV": 0.24, "onset_of_direct_absorption_at_10_per_μm_eV": 2.27, "direct_absorption_at_589_nm_per_μm": 5.1, "efficiency_of_an_ideal_solar_cell_0.5_μm_thick_by_direct_absorption_percent": 23.4}, "structure": {"cell": {"a": 6.646, "b": 11.444, "c": 7.747, "beta": 107.27}, "sites": [["Tl", "4g", 0, 0.1718, 0], ["Y", "4h", 0, 0.333, 0.5], ["Ti", "2c", 0, 0, 0.5], ["S", "4i", 0.2358, 0, 0.3049], ["S", "8j", 0.2206, 0.152, 0.6935]], "relaxed_in": "r²SCAN+rVV10", "starting_structure": "a calculated one from the Alexandria database"}, "ground_state": {"method": "r²SCAN+rVV10", "program": "dft", "energy_above_hull_meV_per_atom": 47, "magnetic_order": "none"}, "notes_on_the_results": {"notes": ["Every transition is moved up by 0.62 eV, which makes the least direct gap 1.67 eV, as in HSE06. The band gap in HSE06 is 1.47 eV, and without phonons nothing is absorbed between the two.", "The transition across r²SCAN+rVV10's least direct gap, at the zone-boundary point k = (0, 0, 0.5), is weak: its Kane energy 2|p|²/m is 0.47 eV, as a mean over polarisations. The first transition at that point whose mean Kane energy is 1 eV or more lies 2.24 eV higher.", "Some polarisation reaches 1 per μm at 1.67 eV, and at 2.26 eV all of them do, a spread of 0.59 eV. The first polarisation lies perpendicular to the ab plane and the last nearly perpendicular to the bc plane, 79° apart.", "Up to 9 eV, the mean ε₂, smoothed by 0.1 eV, has peaks of 6.4 at 3.2 eV and 9.6 at 5.8 eV.", "Light of 589 nm lies above the direct gap, so the index there is the real part of a complex one, which we haven't tested and which can change fast with the wavelength. The mean index rises by 0.2137 from 656 to 486 nm, for an Abbe number of 10.5, which doesn't count, since the crystal absorbs at or near those wavelengths.", "Sunlight (AM1.5G) offers 30.1 mA/cm² above the band gap of 1.47 eV, of which a film 500 nm thick on a mirror, with no reflection at its front, absorbs 21.9 by direct transitions. With only the radiative loss of a perfect absorber with that gap, a film's efficiency would be 23.4%."]}, "run_times": {"this_property": ["HSE06 single point with band energies (11 atoms, 63 k-points, bands at 6 k-points): 18 s on 16 vCPUs (AMD EPYC).", "r²SCAN+rVV10 single point with independent-particle optics (11 atoms, 63 k-points, 115 bands, k·p interpolation between the k-points): 38 s on 4 vCPUs (Intel Xeon).", "r²SCAN+rVV10 single point with independent-particle optics (11 atoms, 63 k-points, 1 k-point for the optics, 32 empty bands): 25 s on 4 vCPUs (Intel Xeon).", "Together these used 9.0 vCPU-minutes."]}}